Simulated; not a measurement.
{"formula": "Ni6Ir2Si", "space_group": "C2/m", "property": "Mössbauer parameters", "of": {"nucleus": "193Ir"}, "method": {"name": "r²SCAN", "program": "dft", "known_error": "These runs use the DFT code's usual PAW data, as the ground state did."}, "notes": ["The hyperfine field rests on the calculated magnetic order, leaves out its orbital and dipolar parts, which can be as large, and isn't given as a value. It has hardly been tested at this nucleus, and may be several times off.", "Spin–orbit coupling is left out, which can move the gradients at and beside Ir. In our tests it moved some heavy elements' by next to nothing, and Bi's in Bi₂Se₃ by over half.", "The gradients are those of the magnetic state, whose order, uneven filling of the orbitals or slight distortion can give a site a gradient or an asymmetry that the structure's symmetry forbids.", "The remaining notes are on the crystal's structure and ground state.", "r²SCAN can give a metal moments that are too large, or that the real one lacks, and can choose the wrong order."], "structure": {"cell": {"a": 11.071, "b": 3.572, "c": 5.566, "beta": 109.64}, "sites": [["Ni", "4i", 0.1144, 0, 0.6744], ["Ni", "4i", 0.2235, 0, 0.3319], ["Ni", "4i", 0.3277, 0, 0.0014], ["Ir", "4i", 0.4446, 0, 0.6798], ["Si", "2a", 0, 0, 0]], "relaxed_in": "r²SCAN", "starting_structure": "a calculated one from the Alexandria database"}, "values": {"sites": {"Ir": {"isomer_shift_mm_per_s": 0.39, "quadrupole_splitting_mm_per_s": -1.8, "Vzz_1e21_V_per_m2": -11.7, "asymmetry": 0.06, "Vzz_axis": "at 82° to its shortest bond (to Si)", "contact_hyperfine_field_T": null}}}, "ground_state": {"method": "r²SCAN", "program": "dft", "energy_above_hull_meV_per_atom": 65, "magnetic_order": "ferromagnetic"}, "notes_on_the_results": {"notes": ["The parameters are for atoms at rest. Velocities are for the γ ray of 73 keV. The splitting has the sign of eQVzz, for the ground level's tabulated quadrupole moment Q of +751 mb (Stone, IAEA, INDC(NDS)-0833, 2021).", "At Ir the calculation gives a contact hyperfine field of −48.7 T, counted as positive along the crystal's net spin moment.", "By Löwdin's projections in the DFT code, Ir's d orbitals hold 8.12 electrons, and dxy + dx²−y² − (dxz + dyz)/2 − dz² is −0.02, with z along the axis of Vzz. These counts move charge from anions to cations, so they compare only between sites with like neighbours, and to about 0.03 electron. A positive imbalance makes Vzz more positive, but uneven p orbitals, which aren't counted, often outweigh it.", "The isomer shift is against Ir metal, from the density at the nucleus by a straight line that is fitted to the measured shifts of 7 sites. So few sites make the known error itself unsure, and five of them are complex ions, which we calculated in salts of our own choice."]}, "run_times": {"this_property": ["r²SCAN single point with electric field gradients (9 atoms, 4,500 k-points, spin-polarised): 5.5 min on 16 vCPUs (Intel Xeon).", "r²SCAN single point with electric field gradients on a coarser k-mesh as a check (9 atoms, 1,800 k-points, spin-polarised): 97 s on 16 vCPUs (Intel Xeon).", "r²SCAN single point (9 atoms, 1,024 k-points, spin-polarised): 56 s on 16 vCPUs (AMD EPYC).", "Together these used 2.1 vCPU-hours."]}}